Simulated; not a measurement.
{"formula": "K2CdZrO4", "space_group": "P2/m", "property": "Bader charges", "method": {"name": "r²SCAN, with Bader's analysis of the density", "program": "our DFT code", "known_error": "In our tests on over 100 crystals, our DFT code's and VASP's mean charges of an element differed by 0.01 e in the median, and by about 0.3 e at most, in perchlorates, where our DFT code's match a calculation with all the electrons."}, "notes": ["Sites are numbered by element in the order of the structure's list, and are given only where an element's atoms differ by 0.05 e or more.", "A Bader charge is not an oxidation state: in a salt it's usually smaller, and in an alloy it also counts how the atoms share the space.", "Our own script averages the atoms' charges, and gives any maximum of the density on a bond between two like atoms of a non-metal or metalloid to those atoms.", "The remaining notes are on the crystal's structure and ground state.", "The gap in r²SCAN is typically 20 to 30% too narrow, by our tests."], "structure": {"cell": {"a": 5.894, "b": 3.304, "c": 6.464, "beta": 108.71}, "sites": [["K", "1a", 0, 0, 0], ["K", "1e", 0.5, 0.5, 0], ["Cd", "1f", 0, 0.5, 0.5], ["Zr", "1g", 0.5, 0, 0.5], ["O", "2m", 0.2592, 0, 0.6814], ["O", "2n", 0.3022, 0.5, 0.3098]], "relaxed_in": "r²SCAN", "starting_structure": "a calculated one from the Alexandria database"}, "values": {"mean_charges_e": {"K": 0.82, "Cd": 1.24, "Zr": 2.61, "O": -1.37}, "charges_of_unlike_sites_e": {"O1": -1.34, "O2": -1.4}, "mean_basin_volumes_Å3": {"K": 17.7, "Cd": 15.1, "Zr": 10.4, "O": 14.6}}, "ground_state": {"method": "r²SCAN", "program": "our DFT code", "energy_above_hull_meV_per_atom": 14, "magnetic_order": "none"}, "run_times": {"this_property": ["Our DFT code, r²SCAN single point with Bader charges (8 atoms, 320 k-points): 21 s on 4 vCPUs (Intel Xeon)."]}}